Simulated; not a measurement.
{"formula": "La3Pd3Cu2", "space_group": "Cmcm", "property": "Bader charges", "method": {"name": "r²SCAN, with Bader's analysis of the density", "program": "our DFT code", "known_error": "In our tests on over 100 crystals, our DFT code's and VASP's mean charges of an element differed by 0.01 e in the median, and by about 0.3 e at most, in perchlorates, where our DFT code's match a calculation with all the electrons."}, "notes": ["Sites are numbered by element in the order of the structure's list, and are given only where an element's atoms differ by 0.05 e or more.", "A Bader charge is not an oxidation state: in a salt it's usually smaller, and in an alloy it also counts how the atoms share the space.", "Our own script averages the atoms' charges, and gives any maximum of the density on a bond between two like atoms of a non-metal or metalloid to those atoms.", "Electrons between the atoms, as in an electride, count as an atom's unless the density has a maximum there."], "structure": {"cell": {"a": 4.355, "b": 10.923, "c": 15.083}, "sites": [["La", "4c", 0, 0.12, 0.25], ["La", "8f", 0, 0.3938, 0.0977], ["Pd", "4c", 0, 0.8336, 0.25], ["Pd", "8f", 0, 0.1084, 0.0461], ["Cu", "8f", 0, 0.3045, 0.6075]], "relaxed_in": "r²SCAN", "starting_structure": "a calculated one from the Alexandria database"}, "values": {"mean_charges_e": {"La": 1.45, "Pd": -1.14, "Cu": -0.46}, "charges_of_unlike_sites_e": {"La1": 1.39, "La2": 1.48, "Pd1": -1.4, "Pd2": -1.01}, "mean_basin_volumes_Å3": {"La": 23.0, "Pd": 25.0, "Cu": 17.7}}, "ground_state": {"method": "r²SCAN", "program": "our DFT code", "energy_above_hull_meV_per_atom": 41, "magnetic_order": "none"}, "run_times": {"this_property": ["Our DFT code, r²SCAN single point with Bader charges (16 atoms, 288 k-points): 24 s on 16 vCPUs (AMD EPYC)."]}}